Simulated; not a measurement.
{"formula": "Ba6SrCa5", "space_group": "C2/m", "property": "magnetic ground state among collinear orders", "method": {"name": "r²SCAN", "program": "dft", "known_error": "On metals with no moment on V to Ni or in an f shell in our tests, it told rightly whether a magnet has a net moment or is an antiferromagnet in 4 of 7, gave moments to 7 of 18 that have no magnetic order, and made weak magnets' moments several times too large. Its competing phases and elements may have used any of our builds. Put on one zero, their energies agreed within 0.13 meV per atom in nine of ten, but about one magnetic run in fifty ended in another state."}, "notes": ["The moments are spins alone, and a site's is that within a sphere whose radius is about 0.4 of its atom's shortest bond.", "A label such as Ba1 counts that element's sites, in the structure's order."], "caution": "Some of these results are doubtful; see the notes after them.", "values": {"magnetic_order": "antiferromagnetic", "kind_of_order_is_decided_in_this_method": true, "net_moment_μB_per_formula_unit": 0.0}, "structure": {"cell": {"a": 7.442, "b": 12.865, "c": 14.143, "beta": 100}, "sites": [["Ba", "4i", 0.2525, 0, 0.746], ["Ba", "8j", 0.2475, 0.3321, 0.745], ["Sr", "2a", 0, 0, 0], ["Ca", "2d", 0, 0.5, 0.5], ["Ca", "4g", 0, 0.3333, 0], ["Ca", "4h", 0, 0.1664, 0.5]], "relaxed_in": "r²SCAN", "starting_structure": "a calculated one from the Alexandria database"}, "ground_state": {"method": "r²SCAN", "program": "dft", "energy_above_hull_meV_per_atom": 48}, "notes_on_the_results": {"notes": ["By their coarse meshes of k-points, the list's energies can be several meV off.", "Another structure of this formula, one from Alexandria in space group Cmmm, lies 25 meV per atom below the crystal.", "Spins are parallel out to 6.08 Å, and opposed in all of the Ba2–Ba2 pairs at 7.26 Å and in all of the Ba1–Ba2 pairs at 7.27 Å. The spins form (001) layers 3.5 to 6.8 Å apart, three up and three down. DFT often gives a metal weak moments that the real one lacks, so this one's may not be real.", "This is the lowest state found from 11 collinear starts. The list's distances and energies, per Ba or Sr atom, are from rougher runs with fewer k-points, on one structure close to the final one. With the two compared states relaxed and with the full k-points, this state lies 23 meV per Ba or Sr atom below parallel spins."]}}